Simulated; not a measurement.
{"material": "amorphous B₀.₉Hf₀.₁O₁.₅₅ on Si", "family": "amorphous insulators on silicon, germanium and other cubic channels", "design": {"channel": "Si", "host": "B", "guest": "Hf", "share": 0.1, "nitrogen": 0}, "what": "one cell of amorphous B₀.₉Hf₀.₁O₁.₅₅", "formula": "Hf5B44O76", "method": "Quenched from the melt with the learned potential PET-MAD, which also gave the vibrations, and relaxed with its cell in r²SCAN (our DFT code). The gap with vibrations is from one snapshot, so its difference from the gap at rest is noisy. A gap is at Γ. It passes over one filled level for every 20 anions, and up to as many empty ones that are spread over fewer than ten atoms. The optical permittivity is from r²SCAN in VASP.", "check_against_measurements": {"summary": "This method failed its check, against internal photoemission from one group on 12 channels and photoemission from seven groups on silicon. Between channels, a change in the insulator's conduction edge over the channel's valence edge was 0.68 eV off (root mean square), where 0.5 was allowed and predicting no change gives 0.70. A change of insulator was 0.69 eV off for electrons, against 0.64, and 0.87 for holes, against 0.92. Without silica, both were about twice as far off as predicting no change. Against internal photoemission, the conduction edges of insulators other than silica lay 0.5 eV too low on silicon, on average, and 0.5 eV too high on germanium. Barriers for holes were 0.7 eV too high on average, and Al₂O₃'s and HfO₂'s on silicon 0.9 to 2.3 eV too high. Nine of the alloy channels weren't compared, SiGe among them. The channel's gap, which the barrier for electrons subtracts, is unchecked, as are the density, the permittivity and the bonds.", "properties": {}}, "caveats": ["By our own rule, a cell is partly crystallised if its cations' strongest Bragg peak is over half a perfect crystal's. Glassy ones have 0.15 to 0.4 of it, and some lie between.", "The hybrid's gaps of these glasses can miss those of real films by about 2 eV either way. Silica's is 9.9 eV against a measured 8.9 (Afanas'ev and Stesmans, 2000)."], "quench_ps": 14.1, "partly_crystallised": false, "density_g_cm3": 2.402, "optical_permittivity_zz": 2.165, "gap_ev": {"r2scan": 5.899, "hse06": 6.847, "dielectric_dependent_pbe0": 9.798, "dielectric_dependent_pbe0_with_vibrations": 9.342}, "cations": {"B": {"anions_around": 3.023, "median_bond_angstrom": 1.364}, "Hf": {"anions_around": 5.6, "median_bond_angstrom": 2.042}}, "largest_force_left_ev_angstrom": 0.044, "structure_from_learned_potential": {"lattice_angstrom": [[12.004, 0.0, 0.0], [0.0, 12.004, 0.0], [0.0, 0.0, 12.004]], "sites_fractional": [["O", 0.1997, 0.681, 0.7695], ["O", 0.3987, 0.5988, 0.6041], ["Hf", 0.5238, 0.1685, 0.7632], ["O", 0.4458, 0.8544, 0.8966], ["B", 0.9549, 0.4121, 0.1969], ["O", 0.2031, 0.6475, 0.9724], ["O", 0.7606, 0.5691, 0.0152], ["B", 0.5743, 0.4511, 0.1143], ["B", 0.097, 0.4578, 0.3561], ["O", 0.4419, 0.702, 0.0183], ["O", 0.3712, 0.1419, 0.7118], ["O", 0.3282, 0.7757, 0.5769], ["B", 0.9303, 0.1897, 0.365], ["B", 0.7787, 0.6714, 0.972], ["O", 0.2773, 0.5198, 0.8689], ["B", 0.1037, 0.2785, 0.4773], ["O", 0.5429, 0.2782, 0.4512], ["Hf", 0.7998, 0.9081, 0.0802], ["O", 0.2102, 0.9136, 0.5023], ["B", 0.2902, 0.8825, 0.5772], ["O", 0.4562, 0.4146, 0.5662], ["O", 0.8922, 0.8906, 0.7186], ["O", 0.7539, 0.0839, 0.1405], ["B", 0.1285, 0.1796, 0.6489], ["O", 0.5139, 0.38, 0.1827], ["O", 0.0225, 0.987, 0.8387], ["B", 0.2983, 0.0651, 0.6771], ["O", 0.451, 0.7413, 0.7304], ["O", 0.7785, 0.8775, 0.2402], ["O", 0.418, 0.0575, 0.1833], ["O", 0.6852, 0.1546, 0.4398], ["B", 0.148, 0.7815, 0.7694], ["B", 0.3666, 0.2132, 0.9756], ["O", 0.4181, 0.8857, 0.0885], ["O", 0.8723, 0.1019, 0.4189], ["O", 0.9625, 0.3335, 0.1152], ["B", 0.6446, 0.0802, 0.1545], ["B", 0.4769, 0.3684, 0.4665], ["O", 0.3502, 0.5298, 0.062], ["O", 0.1276, 0.7435, 0.4419], ["B", 0.6946, 0.7389, 0.778], ["O", 0.5358, 0.5078, 0.7173], ["B", 0.6497, 0.9429, 0.8535], ["O", 0.0314, 0.2101, 0.6972], ["O", 0.7832, 0.6361, 0.3052], ["O", 0.1589, 0.0487, 0.1564], ["B", 0.4747, 0.1486, 0.2169], ["O", 0.7003, 0.4049, 0.6768], ["B", 0.4333, 0.8111, 0.0026], ["O", 0.4133, 0.2355, 0.2683], ["B", 0.7633, 0.0736, 0.4255], ["O", 0.8781, 0.2808, 0.7884], ["B", 0.3906, 0.7057, 0.6396], ["B", 0.2514, 0.5347, 0.9919], ["O", 0.5654, 0.326, 0.7931], ["O", 0.747, 0.6882, 0.8611], ["O", 0.9703, 0.1475, 0.2546], ["O", 0.1056, 0.3858, 0.4423], ["O", 0.6647, 0.4053, 0.0634], ["O", 0.5419, 0.5572, 0.0961], ["O", 0.0438, 0.1946, 0.4251], ["B", 0.2266, 0.6213, 0.8639], ["B", 0.7716, 0.4434, 0.5994], ["O", 0.2241, 0.2861, 0.2463], ["O", 0.8313, 0.7973, 0.411], ["O", 0.5893, 0.9833, 0.12], ["B", 0.9543, 0.7992, 0.6886], ["B", 0.4623, 0.5096, 0.6315], ["O", 0.1679, 0.2485, 0.5657], ["O", 0.9333, 0.9962, 0.0626], ["O", 0.1717, 0.0093, 0.9651], ["B", 0.8177, 0.3662, 0.4165], ["Hf", 0.1413, 0.3213, 0.1045], ["O", 0.4331, 0.4097, 0.3665], ["B", 0.2927, 0.2138, 0.2934], ["B", 0.6005, 0.4117, 0.7307], ["B", 0.1377, 0.8553, 0.4347], ["O", 0.453, 0.1745, 0.9316], ["O", 0.7101, 0.7096, 0.6711], ["O", 0.8772, 0.2953, 0.3512], ["O", 0.5891, 0.1708, 0.613], ["Hf", 0.1135, 0.0683, 0.3107], ["O", 0.1324, 0.5635, 0.3728], ["O", 0.8723, 0.4866, 0.2089], ["B", 0.4946, 0.8068, 0.8069], ["B", 0.7401, 0.4599, 0.9948], ["O", 0.7299, 0.9662, 0.4109], ["B", 0.9359, 0.9865, 0.766], ["B", 0.4745, 0.9731, 0.1278], ["O", 0.7226, 0.9346, 0.9337], ["O", 0.884, 0.0852, 0.7435], ["O", 0.9589, 0.6469, 0.3854], ["B", 0.6065, 0.1993, 0.5074], ["O", 0.5842, 0.1644, 0.2031], ["O", 0.6138, 0.8278, 0.8005], ["O", 0.1808, 0.8628, 0.8421], ["O", 0.8043, 0.552, 0.5887], ["O", 0.8212, 0.2169, 0.9656], ["O", 0.1853, 0.0866, 0.6792], ["O", 0.5982, 0.0275, 0.8076], ["O", 0.7942, 0.4068, 0.9108], ["B", 0.4583, 0.3532, 0.2726], ["B", 0.439, 0.5955, 0.0609], ["B", 0.123, 0.9532, 0.879], ["O", 0.2823, 0.2482, 0.0258], ["B", 0.828, 0.2991, 0.8895], ["O", 0.8253, 0.7525, 0.0319], ["O", 0.0724, 0.1728, 0.0315], ["O", 0.1718, 0.4544, 0.0328], ["O", 0.0675, 0.8035, 0.6917], ["O", 0.0809, 0.9173, 0.359], ["O", 0.9077, 0.702, 0.6522], ["O", 0.3349, 0.9598, 0.6477], ["B", 0.78, 0.8815, 0.352], ["B", 0.8582, 0.697, 0.3658], ["O", 0.058, 0.4238, 0.2514], ["O", 0.8173, 0.363, 0.5297], ["B", 0.9313, 0.1897, 0.7461], ["B", 0.805, 0.5247, 0.2923], ["B", 0.0714, 0.6557, 0.3996], ["B", 0.1324, 0.0734, 0.0493], ["Hf", 0.9061, 0.1567, 0.091], ["B", 0.8065, 0.6536, 0.6389], ["O", 0.2665, 0.1264, 0.3549], ["O", 0.7588, 0.4523, 0.3669]]}, "structure_after_r2scan": {"lattice_angstrom": [[12.151, 0.248, 0.02], [0.248, 11.607, -0.604], [0.02, -0.604, 12.705]], "sites_fractional": [["O", 0.1988, 0.6424, 0.7707], ["O", 0.4268, 0.6126, 0.5923], ["Hf", 0.51, 0.1868, 0.7699], ["O", 0.4653, 0.8432, 0.9156], ["B", 0.9471, 0.4119, 0.2146], ["O", 0.1736, 0.6302, 0.9615], ["O", 0.7246, 0.5792, 0.0189], ["B", 0.5513, 0.4522, 0.1144], ["B", 0.0929, 0.4621, 0.3633], ["O", 0.4032, 0.6823, 0.9947], ["O", 0.3534, 0.1689, 0.738], ["O", 0.3289, 0.7861, 0.5848], ["B", 0.922, 0.1906, 0.3568], ["B", 0.7509, 0.6606, 0.9542], ["O", 0.2533, 0.4797, 0.8725], ["B", 0.0927, 0.2833, 0.4717], ["O", 0.5618, 0.25, 0.4513], ["Hf", 0.803, 0.9019, 0.0424], ["O", 0.2156, 0.931, 0.5166], ["B", 0.2865, 0.8977, 0.5923], ["O", 0.4955, 0.4184, 0.5562], ["O", 0.9198, 0.8805, 0.7308], ["O", 0.7555, 0.0849, 0.1226], ["B", 0.1102, 0.1992, 0.6399], ["O", 0.496, 0.384, 0.1793], ["O", 0.0525, 0.9881, 0.8382], ["B", 0.2836, 0.0918, 0.6946], ["O", 0.4271, 0.7546, 0.742], ["O", 0.7929, 0.8591, 0.1883], ["O", 0.4327, 0.0406, 0.1952], ["O", 0.6824, 0.098, 0.4915], ["B", 0.1628, 0.754, 0.7698], ["B", 0.3656, 0.2305, 0.9821], ["O", 0.4414, 0.8566, 0.0993], ["O", 0.8568, 0.1244, 0.4173], ["O", 0.9584, 0.3281, 0.1323], ["B", 0.6516, 0.0741, 0.1507], ["B", 0.5129, 0.3577, 0.4619], ["O", 0.3185, 0.5186, 0.0547], ["O", 0.126, 0.7608, 0.4553], ["B", 0.6838, 0.7316, 0.7813], ["O", 0.5469, 0.5225, 0.7119], ["B", 0.6409, 0.9512, 0.8408], ["O", 0.006, 0.2279, 0.6737], ["O", 0.7847, 0.6589, 0.3248], ["O", 0.1642, 0.0415, 0.1544], ["B", 0.482, 0.14, 0.2256], ["O", 0.7042, 0.394, 0.6815], ["B", 0.4354, 0.7909, 0.0037], ["O", 0.4177, 0.237, 0.2697], ["B", 0.7585, 0.0744, 0.4128], ["O", 0.8765, 0.283, 0.8036], ["B", 0.3956, 0.7185, 0.6406], ["B", 0.2215, 0.5167, 0.9862], ["O", 0.5637, 0.3463, 0.7947], ["O", 0.6877, 0.6671, 0.863], ["O", 0.9606, 0.1321, 0.2527], ["O", 0.0994, 0.3919, 0.442], ["O", 0.6507, 0.4095, 0.0749], ["O", 0.5062, 0.5532, 0.0883], ["O", 0.0364, 0.1976, 0.4128], ["B", 0.2091, 0.5878, 0.8621], ["B", 0.7701, 0.4287, 0.6063], ["O", 0.2393, 0.3166, 0.2399], ["O", 0.8614, 0.8425, 0.3608], ["O", 0.6008, 0.9724, 0.1115], ["B", 0.9807, 0.7834, 0.6944], ["B", 0.4886, 0.5206, 0.621], ["O", 0.149, 0.2545, 0.5575], ["O", 0.9361, 0.9851, 0.0392], ["O", 0.1863, 0.9921, 0.9722], ["B", 0.8129, 0.3754, 0.4185], ["Hf", 0.1372, 0.3224, 0.1129], ["O", 0.4846, 0.406, 0.3689], ["B", 0.2937, 0.2341, 0.2847], ["B", 0.6053, 0.4196, 0.7316], ["B", 0.1525, 0.8701, 0.4427], ["O", 0.4562, 0.2136, 0.9347], ["O", 0.7412, 0.7131, 0.6917], ["O", 0.8743, 0.3052, 0.3462], ["O", 0.5554, 0.1756, 0.621], ["Hf", 0.1169, 0.0704, 0.3008], ["O", 0.1327, 0.5692, 0.3834], ["O", 0.8622, 0.4901, 0.2284], ["B", 0.4905, 0.8062, 0.8144], ["B", 0.7173, 0.4625, 0.0069], ["O", 0.733, 0.9939, 0.33], ["B", 0.9644, 0.9826, 0.7728], ["B", 0.4917, 0.9536, 0.1333], ["O", 0.7176, 0.9405, 0.9116], ["O", 0.9107, 0.0818, 0.7511], ["O", 0.9616, 0.6669, 0.3922], ["B", 0.6006, 0.1758, 0.5251], ["O", 0.5893, 0.1589, 0.2102], ["O", 0.6033, 0.83, 0.7858], ["O", 0.1968, 0.8379, 0.8445], ["O", 0.8199, 0.5319, 0.6137], ["O", 0.8402, 0.214, 0.9694], ["O", 0.1737, 0.1191, 0.6844], ["O", 0.5856, 0.0388, 0.8053], ["O", 0.7769, 0.4018, 0.9284], ["B", 0.4712, 0.3523, 0.2723], ["B", 0.4048, 0.5842, 0.0479], ["B", 0.1424, 0.9387, 0.8823], ["O", 0.2784, 0.2389, 0.0359], ["B", 0.8294, 0.2962, 0.9024], ["O", 0.8256, 0.74, 0.9796], ["O", 0.0768, 0.1635, 0.0423], ["O", 0.1426, 0.4439, 0.0304], ["O", 0.0928, 0.7852, 0.6919], ["O", 0.117, 0.9234, 0.3579], ["O", 0.9333, 0.6826, 0.6582], ["O", 0.3217, 0.978, 0.6688], ["B", 0.7953, 0.898, 0.2906], ["B", 0.8704, 0.7259, 0.3581], ["O", 0.0498, 0.4276, 0.264], ["O", 0.7941, 0.3508, 0.5194], ["B", 0.9331, 0.1951, 0.7462], ["B", 0.805, 0.5415, 0.314], ["B", 0.0728, 0.67, 0.4087], ["B", 0.142, 0.0633, 0.0534], ["Hf", 0.909, 0.1509, 0.0906], ["B", 0.8306, 0.6413, 0.6571], ["O", 0.2573, 0.1516, 0.3388], ["O", 0.7671, 0.4785, 0.3904]]}, "run_times": ["r²SCAN and HSE06 on the channel's crystal in our DFT code (8 atoms): 26 s on 16 vCPUs (Intel Xeon).", "melt, quench and vibrations of the glass with PET-MAD, 6 runs (125 atoms): 3,006 to 3,530 s each on 4 vCPUs (AMD EPYC, Intel Xeon).", "r²SCAN relaxation of the glass in our DFT code, 6 runs (125 atoms): 363 to 659 s each on 16 vCPUs (AMD EPYC).", "levels of the glass in our DFT code, once with HSE06 and twice with dielectric-dependent PBE0, 6 runs (125 atoms): 236 to 703 s each on 16 vCPUs (AMD EPYC, Intel Xeon).", "melt and quench of the insulator on the channel with PET-MAD, 10 runs (244 atoms): 592 to 1,449 s each on 16 vCPUs (AMD EPYC, Intel Xeon).", "r²SCAN relaxation of the stack in our DFT code, 10 runs (244 atoms): 160 to 281 s each on 16 vCPUs (AMD EPYC, Intel Xeon)."]}